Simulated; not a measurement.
{"title": "The residual resistivity of TiSi2 (C49) with vacancies on sites of Ti, 6.1 for each 100 of all its sites, which is 18% of its Ti sites", "composition, at.%": {"Ti": 29.0, "Si": 71.0}, "the perfect crystal": "TiSi2 (C49), Cmcm (63)", "series": ["The residual resistivity of TiSi2 (C49) with vacancies on sites of Ti", "The residual resistivity of TiSi2 (C49) with defects, about 6 for each 100 of all the crystal's sites", "The residual resistivity of silicides with vacancies on sites of the other element, about 6 for each 100 of all the crystal's sites"], "method": "The Kubo–Greenwood formula, summed by our own script on the levels and velocities of plane-wave PAW DFT in VASP 6.6.1, in r²SCAN, PBEsol and LDA, all on structures that PBEsol relaxed at 400 eV on 2×2×2 k-points. Each method has one self-consistent run on each cell, on 8 other inequivalent k-points, at 400 eV, with a Gaussian smearing of 0.1 eV and the PBE PAW datasets Si and Ti_pv. The runs have no spin, and no moments were tried. A periodic cell conducts perfectly by itself, so each one's conductivity, as a mean over directions, was summed with an added scattering rate η of 0.1 to 0.5 eV (a Lorentzian's half width), and fitted to 1/(ρ + aη) + cη. The result is the cells' mean ρ, and the extrapolation is our own. The atoms are at rest, so it leaves out phonons, as well as grain boundaries, surfaces, spin–orbit coupling and localisation beyond the cell.", "structures found by": "Three supercells of different shapes each had 66 Ti and 132 Si sites. In each, 12 random Ti atoms were taken out. Each cell was shaken and relaxed on the learned potential PET-MAD, and PBEsol then relaxed its atoms and its cell. The disorder is frozen in, and wasn't annealed. We didn't calculate whether the crystal would hold so much, or would hold it in this form, so a real film may instead have other defects, clusters or a second phase.", "our tests": "We compared about 680 of our results with about 3 defects for each 100 sites, in PBEsol, with the dilute limit by another method and program, which they needn't match exactly. In hosts with ample carriers, about 530 defects with no spin gave a median of 0.99 times that limit, with four fifths between 0.78 and 1.22 times, and all between 0.3 and 2.5. Another 70 weak scatterers, whose limit is under 5 µΩ·cm, gave 0.8 to 2.3 times, and 34 that were run with spin 0.2 to 1.9. In semimetals and other hosts with few carriers, 46 gave 0.1 to 3.3 times. That leaves out the cases that we call unresolved and ten whose guests lay in another place, and no larger amount was compared. The functionals share these errors, so their spread is no bound on them.", "lab check": "This method narrowly passed its lab check on crystals. r²SCAN (or PBEsol, for three with moments) was off by a factor of 1.32 on average, where our limit for passing is 1.35, against the measured residual resistivities of 21 crystals with 2 to 26% of vacancies or solutes. It gave 0.6 to 1.3 times the measured value, but 3.5 times for one nitride whose perfect crystal is unstable. It put in the right order all ten pairs that differ only in amount, and whose measured values differ by over 20%. None had interstitials or exchanged atoms, and none was of NiAl, TiN, Ru, Mo, Rh or Ir.", "results": {"r²SCAN": {"the residual resistivity, in µΩ·cm": 165, "the same from each cell alone, µΩ·cm": [174, 165, 156], "the same from η of 0.2 to 0.6 eV, µΩ·cm": 168, "the same for the perfect crystal, which should give zero, µΩ·cm": 7.4, "states at the Fermi level, per eV and atom": 0.31, "the perfect crystal's states there": 0.24}, "PBEsol": {"the residual resistivity, in µΩ·cm": 164, "the same from each cell alone, µΩ·cm": [174, 165, 153], "the same from η of 0.2 to 0.6 eV, µΩ·cm": 167, "the same for the perfect crystal, which should give zero, µΩ·cm": 8.8, "states at the Fermi level, per eV and atom": 0.33, "the perfect crystal's states there": 0.26}, "LDA": {"the residual resistivity, in µΩ·cm": 166, "the same from each cell alone, µΩ·cm": [175, 167, 155], "the same from η of 0.2 to 0.6 eV, µΩ·cm": 168, "the same for the perfect crystal, which should give zero, µΩ·cm": 9.2, "states at the Fermi level, per eV and atom": 0.33, "the perfect crystal's states there": 0.26}}, "the methods' range, as % of their mean": 1, "the resistivity over the number of defects for each 100 of all the sites, µΩ·cm": {"r²SCAN": 27, "PBEsol": 27, "LDA": 27}, "each element's rough share of the states at the Fermi level within the atoms' spheres, in r²SCAN, %": {"Ti": 74, "Si": 26}, "the relaxed cells, in PBEsol": {"density, g/cm³": 3.89, "the perfect crystal's density, g/cm³": 4.13, "swelling over the perfect crystal with as many sites, % by volume (unsure by 0.5 points or more)": -2.7, "the largest principal strain of any cell against the perfect crystal, at equal volumes, % (unsure by up to 2 points)": 0.9, "rms move of the atoms from their sites, Å": 0.12, "shortest and typical distance from an atom of the first element to the nearest of the second, Å": {"Ti–Ti": [3.12, 3.2], "Ti–Si": [2.49, 2.54], "Si–Si": [2.33, 2.42]}}, "the first cell": {"vectors, Å": [[1.755, -6.571, -10.621], [13.996, -0.001, 3.533], [-0.004, -13.148, 7.084]], "atoms, Å": [["Si", 3.69, -7.52, -7.86], ["Si", 3.52, -19.03, -2.63], ["Si", 3.5, -16.42, -0.85], ["Si", 1.75, -3.33, 0.87], ["Si", 3.78, -7.52, -4.42], ["Si", 3.54, -5.87, -6.17], ["Si", 3.5, -3.26, -4.44], ["Si", 3.51, -9.95, -6.16], ["Si", 3.63, -7.45, -0.95], ["Si", 3.53, -5.89, -2.7], ["Si", 3.52, -3.31, -0.93], ["Si", 3.52, -10.04, -2.67], ["Si", 3.42, -7.39, 2.73], ["Si", 3.62, -5.79, 0.93], ["Si", 3.53, -3.3, 2.65], ["Si", 3.51, -9.97, 0.88], ["Si", 5.14, -13.88, -4.44], ["Si", 5.26, -12.28, -6.21], ["Si", 5.22, -9.72, -4.45], ["Si", 3.47, -9.75, 4.45], ["Si", 5.33, -13.85, -0.84], ["Si", 5.03, -12.26, -2.66], ["Si", 5.21, -9.79, -0.91], ["Si", 5.26, -16.42, -2.64], ["Si", 5.37, -13.88, 2.54], ["Si", 5.14, -12.16, 0.81], ["Si", 5.23, -9.81, 2.68], ["Si", 5.28, -16.31, 0.89], ["Si", 5.25, -13.93, 6.19], ["Si", 5.25, -12.33, 4.42], ["Si", 5.24, -9.84, 6.21], ["Si", 5.26, -3.3, -2.67], ["Si", 6.87, -7.46, -7.93], ["Si", 5.25, -12.37, 7.99], ["Si", 7.0, -16.31, -0.85], ["Si", 5.25, -3.45, 0.87], ["Si", 6.7, -7.64, -4.48], ["Si", 6.96, -5.93, -6.17], ["Si", 7.0, -16.36, 2.65], ["Si", 6.98, -9.98, -6.25], ["Si", 7.18, -7.54, -0.87], ["Si", 7.01, -6.05, -2.7], ["Si", 6.99, -3.32, -0.9], ["Si", 6.99, -9.67, -2.66], ["Si", 7.2, -7.47, 2.69], ["Si", 6.96, -5.89, 0.91], ["Si", 6.97, -3.42, 2.64], ["Si", 7.0, -9.8, 0.9], ["Si", 8.87, -13.93, -4.53], ["Si", 6.85, -5.7, 4.32], ["Si", 8.73, -9.75, -4.4], ["Si", 7.01, -9.76, 4.43], ["Si", 8.59, -14.02, -0.81], ["Si", 8.74, -12.42, -2.65], ["Si", 8.75, -9.69, -0.89], ["Si", 8.74, -16.43, -2.65], ["Si", 8.62, -14.02, 2.58], ["Si", 8.71, -12.37, 0.88], ["Si", 8.74, -9.66, 2.64], ["Si", 8.72, -16.38, 0.89], ["Si", 8.74, -13.94, 6.21], ["Si", 8.75, -12.4, 4.4], ["Si", 8.74, -9.74, 6.17], ["Si", 8.74, -3.31, -2.64], ["Si", 10.49, -7.38, -7.98], ["Si", 8.74, -12.32, 7.97], ["Si", 10.49, -16.42, -0.86], ["Si", 8.76, -3.32, 0.88], ["Si", 10.31, -7.5, -4.36], ["Si", 10.49, -5.83, -6.16], ["Si", 10.5, -16.43, 2.67], ["Si", 10.5, -9.89, -6.22], ["Si", 10.2, -7.56, -0.89], ["Si", 10.46, -5.9, -2.63], ["Si", 10.5, -3.29, -0.89], ["Si", 10.47, -9.82, -2.67], ["Si", 10.2, -7.55, 2.64], ["Si", 10.47, -5.95, 0.87], ["Si", 10.5, -3.29, 2.65], ["Si", 10.47, -9.81, 0.88], ["Si", 10.37, -7.46, 6.14], ["Si", 10.47, -5.9, 4.39], ["Si", 12.25, -9.87, -4.45], ["Si", 10.48, -9.81, 4.42], ["Si", 12.23, -13.85, -0.84], ["Si", 12.24, -12.37, -2.7], ["Si", 12.26, -9.85, -0.91], ["Si", 12.24, -16.43, -2.63], ["Si", 12.26, -13.83, 2.64], ["Si", 12.39, -12.19, 0.96], ["Si", 12.27, -9.91, 2.66], ["Si", 12.24, -16.42, 0.9], ["Si", 12.33, -13.94, 6.22], ["Si", 12.34, -12.25, 4.39], ["Si", 12.24, -9.82, 6.22], ["Si", 12.24, -16.42, 4.41], ["Si", 12.37, -0.88, 2.58], ["Si", 12.27, -12.37, 7.98], ["Si", 13.99, -16.39, -0.87], ["Si", 12.27, -3.23, 0.87], ["Si", 14.0, -7.37, -4.41], ["Si", 14.0, -5.82, -6.22], ["Si", 14.0, -16.41, 2.65], ["Si", 12.25, -3.32, 4.43], ["Si", 14.0, -7.4, -0.89], ["Si", 14.0, -5.76, -2.65], ["Si", 14.0, -3.15, -0.87], ["Si", 14.0, -9.88, -2.66], ["Si", 13.99, -7.39, 2.63], ["Si", 14.01, -5.8, 0.87], ["Si", 14.0, -3.21, 2.62], ["Si", 13.99, -9.97, 0.89], ["Si", 14.12, -7.39, 6.3], ["Si", 14.0, -5.83, 4.42], ["Si", 1.77, -9.86, -7.97], ["Si", 13.99, -9.95, 4.4], ["Si", 1.89, -13.92, -4.46], ["Si", 1.96, -12.25, -6.11], ["Si", 1.76, -9.91, -4.44], ["Si", 14.01, -9.75, 7.98], ["Si", 1.77, -13.72, -0.91], ["Si", 2.06, -12.18, -2.73], ["Si", 1.76, -10.09, -0.86], ["Si", 1.76, -16.41, -2.62], ["Si", 1.68, -13.91, 2.68], ["Si", 1.76, -12.16, 0.83], ["Si", 1.76, -9.7, 2.71], ["Si", 1.75, -16.4, 0.87], ["Si", 1.64, -0.9, -0.96], ["Si", 1.72, -12.39, 4.47], ["Si", 3.5, -16.33, -4.41], ["Si", 1.74, -3.22, -2.67], ["Ti", 1.76, -5.24, 2.6], ["Ti", 3.52, -14.45, -2.59], ["Ti", 3.48, -14.4, 0.89], ["Ti", 3.51, -14.45, 4.41], ["Ti", 3.47, -11.77, 2.72], ["Ti", 3.51, -1.38, 0.84], ["Ti", 3.49, -11.79, 6.21], ["Ti", 5.26, -18.36, -0.87], ["Ti", 5.27, -5.22, -4.43], ["Ti", 5.25, -7.9, 0.92], ["Ti", 5.27, -5.28, -0.94], ["Ti", 5.24, -7.87, 4.47], ["Ti", 7.0, -14.44, -2.7], ["Ti", 6.97, -11.77, -4.36], ["Ti", 7.01, -11.74, -0.92], ["Ti", 7.0, -14.46, 4.44], ["Ti", 7.01, -11.76, 2.66], ["Ti", 6.98, -1.36, 0.89], ["Ti", 7.01, -11.79, 6.19], ["Ti", 8.72, -7.95, -6.26], ["Ti", 8.73, -18.37, -0.85], ["Ti", 8.73, -5.23, -4.44], ["Ti", 8.73, -5.29, -0.89], ["Ti", 8.78, -5.27, 2.63], ["Ti", 10.48, -14.46, -2.61], ["Ti", 10.48, -11.81, -4.44], ["Ti", 10.47, -14.47, 0.89], ["Ti", 10.49, -11.78, -0.88], ["Ti", 10.49, -14.45, 4.42], ["Ti", 10.48, -11.77, 2.64], ["Ti", 10.5, -1.32, 0.88], ["Ti", 10.48, -11.78, 6.19], ["Ti", 12.24, -7.89, -6.19], ["Ti", 12.24, -18.38, -0.87], ["Ti", 12.22, -7.9, -2.67], ["Ti", 12.25, -5.24, -4.42], ["Ti", 12.23, -7.92, 0.87], ["Ti", 12.27, -5.21, -0.88], ["Ti", 12.24, -7.91, 4.41], ["Ti", 12.27, -5.22, 2.63], ["Ti", 13.97, -14.44, -2.64], ["Ti", 14.03, -11.84, -4.43], ["Ti", 14.01, -14.43, 0.88], ["Ti", 14.03, -11.84, -0.93], ["Ti", 14.0, -14.42, 4.4], ["Ti", 14.01, -11.77, 6.23], ["Ti", 1.77, -7.91, -9.7], ["Ti", 14.0, -11.78, 9.75], ["Ti", 1.79, -7.91, -6.18], ["Ti", 1.76, -5.24, -7.96], ["Ti", 1.77, -7.98, -2.65], ["Ti", 1.74, -5.2, -4.43], ["Ti", 1.76, -7.93, 0.84], ["Ti", 1.76, -5.25, -0.9]]}, "run_times": ["relaxations with the learned potential PET-MAD, and not DFT, 4 runs (186 to 198 atoms): 23 to 40 s each on 4 vCPUs (AMD EPYC, Intel Xeon).", "PBEsol relaxation, in VASP, 4 runs (186 to 198 atoms): 1,322 to 1,892 s each on 32 vCPUs (AMD EPYC).", "r²SCAN single point with optical matrix elements, in VASP, 6 runs (186 to 198 atoms): 1,125 to 2,205 s each on 32 vCPUs (AMD EPYC, Intel Xeon).", "PBEsol single point with optical matrix elements, in VASP, 6 runs (186 to 198 atoms): 760 to 1,379 s each on 32 vCPUs (AMD EPYC, Intel Xeon).", "LDA single point with optical matrix elements, in VASP, 6 runs (186 to 198 atoms): 843 to 1,805 s each on 32 vCPUs (AMD EPYC, Intel Xeon)."]}